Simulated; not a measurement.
{"formula": "Nb2OTe4Cl10", "space_group": "P-1", "property": "band gap", "method": {"name": "HSE06, without phonons or spin–orbit coupling, but for the values that name the coupling", "program": "dft", "known_error": ""}, "notes": ["HSE06's band edges were sought on its k-mesh, at points where the ground state's bands lie at or near their edges, and where its own levels pointed to a narrower gap. So a place that symmetry doesn't fix is usually taken from those bands, and is only rough.", "The change that spin–orbit coupling makes to the gap is from HSE06 made self-consistent with it.", "Coordinates of k are in the reciprocal axes of the conventional cell."], "structure": {"cell": {"a": 6.454, "b": 8.559, "c": 8.922, "alpha": 80.17, "beta": 85.29, "gamma": 73.29}, "sites": [["Nb", "2i", 0.0103, 0.1455, 0.1336], ["O", "1a", 0, 0, 0], ["Te", "2i", 0.3176, 0.5954, 0.3298], ["Te", "2i", 0.4195, 0.3012, 0.5139], ["Cl", "2i", 0.0257, 0.3324, 0.311], ["Cl", "2i", 0.1225, 0.0193, 0.6601], ["Cl", "2i", 0.1587, 0.3046, 0.9398], ["Cl", "2i", 0.3438, 0.6971, 0.9207], ["Cl", "2i", 0.3704, 0.9814, 0.2033]], "relaxed_in": "r²SCAN+rVV10", "starting_structure": "a calculated one from the Materials Project"}, "values": {"band_gap_eV": 1.45, "gap_type": "indirect", "valence_top_at": "zone-boundary point k = (0.5, 0.5, 0.5)", "conduction_bottom_at": "Γ", "least_direct_gap_eV": 1.62, "least_direct_gap_at": "near k = (0, 0.12, 0.31)", "band_gap_with_spin_orbit_eV": 1.52, "least_direct_gap_with_spin_orbit_eV": 1.67}, "ground_state": {"method": "r²SCAN+rVV10", "program": "dft", "energy_above_hull_meV_per_atom": 0, "band_gap_eV": 1.09, "band_gap_with_spin_orbit_eV": 1.14, "magnetic_order": "none"}, "run_times": {"this_property": ["HSE06 single point with band energies (17 atoms, 40 k-points, bands at 6 k-points): 26 s on 32 vCPUs (AMD EPYC).", "HSE06 single point with band energies (17 atoms, 12 k-points, bands at 2 k-points): 22 s on 16 vCPUs (Intel Xeon).", "HSE06+SOC single point with band energies (17 atoms, 12 k-points, bands at 2 k-points): 2.1 min on 32 vCPUs (Intel Xeon).", "Together these used 86 vCPU-minutes."]}}